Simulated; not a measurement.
{"material": "amorphous As₁₇Sb₁₃Se₄₄Te₂₆", "nominal_atomic_percent": {"As": 17.0, "Sb": 13.0, "Se": 44.0, "Te": 26.0}, "how_its_cells_were_made": "A learned potential (a NEP) cooled 6 melts of about 100 atoms (starting temperature 1200 K) at 0.7 K/ps, under 0.3 GPa, and another, PET-MAD, annealed them. VASP, in r²SCAN+rVV10 without spin, then relaxed each glass's atoms and volume at 0 K. The melts were cooled under a load, which was chosen to bring six trial glasses near their measured densities. So fast a quench leaves more disorder than a real glass has, and the composition may really crystallise or unmix.", "cell": "Number 4 of 6. One cell's values scatter about the glass's.", "atoms_in_the_cell": {"As": 17, "Sb": 13, "Se": 44, "Te": 26}, "structure": {"method": "A learned potential's quench, last relaxed in r²SCAN+rVV10 by our DFT code.", "cubic_cell_side_angstrom": 14.625, "positions_angstrom": {"As": [[9.8, 8.77, 11.67], [7.88, 6.43, 13.76], [6.67, 2.82, 3.43], [2.94, 10.98, 13.82], [14.26, 6.52, 5.53], [12.8, 11.16, 14.53], [6.82, 14.33, 7.76], [10.36, 8.89, 7.39], [8.34, 8.33, 4.11], [8.42, 12.0, 10.74], [11.02, 14.22, 6.88], [14.58, 13.88, 1.8], [0.82, 2.29, 9.95], [12.31, 9.02, 4.49], [0.34, 13.17, 6.92], [10.05, 11.54, 3.61], [6.35, 1.76, 0.27]], "Sb": [[13.53, 3.36, 7.31], [7.43, 5.19, 6.25], [3.63, 9.26, 10.5], [5.67, 13.42, 12.69], [10.87, 1.13, 3.42], [12.02, 11.56, 9.25], [2.29, 5.5, 8.81], [14.08, 14.15, 12.59], [6.93, 2.66, 9.61], [11.49, 5.39, 9.89], [0.84, 9.5, 7.26], [10.35, 2.82, 12.38], [3.84, 12.72, 5.51]], "Se": [[2.33, 5.51, 11.49], [14.02, 11.55, 12.45], [5.23, 0.69, 9.32], [6.98, 10.01, 10.78], [13.81, 4.28, 4.88], [1.28, 8.41, 9.83], [3.05, 11.6, 11.48], [5.1, 3.33, 1.67], [8.9, 7.37, 8.52], [9.44, 11.79, 8.59], [8.35, 10.53, 5.09], [5.13, 11.68, 14.57], [9.19, 4.68, 10.99], [10.11, 3.33, 4.54], [0.71, 11.61, 8.77], [6.48, 7.53, 5.46], [8.72, 8.71, 13.84], [0.94, 11.56, 5.27], [7.29, 3.31, 13.32], [2.52, 2.92, 8.38], [12.64, 3.53, 11.36], [4.46, 0.84, 13.82], [11.04, 3.96, 7.76], [10.33, 11.11, 12.0], [14.28, 5.59, 8.56], [14.06, 2.26, 2.06], [8.17, 1.7, 7.51], [11.08, 7.29, 5.68], [8.9, 11.77, 1.51], [5.45, 3.85, 5.21], [12.57, 0.77, 5.41], [1.27, 14.29, 14.42], [3.43, 9.09, 6.84], [8.0, 13.96, 13.63], [13.83, 7.52, 3.34], [10.88, 9.43, 2.59], [3.31, 8.57, 13.45], [5.83, 14.47, 5.57], [2.53, 14.36, 7.05], [12.1, 12.05, 6.62], [12.27, 8.92, 8.89], [9.0, 14.27, 4.4], [4.31, 10.76, 8.3], [6.25, 6.73, 12.02]], "Te": [[11.39, 4.81, 0.48], [2.18, 1.52, 4.64], [14.54, 11.2, 1.91], [2.1, 2.99, 12.09], [12.23, 0.34, 9.17], [5.8, 5.12, 8.56], [6.27, 6.51, 1.31], [2.57, 9.32, 2.47], [8.58, 4.61, 2.9], [3.18, 14.06, 3.09], [8.06, 14.23, 1.76], [1.39, 5.67, 0.89], [5.1, 4.41, 12.27], [12.33, 7.95, 12.14], [6.84, 9.08, 8.41], [1.6, 14.46, 10.66], [0.82, 8.05, 14.15], [10.11, 0.33, 10.92], [13.54, 3.22, 14.34], [6.9, 9.21, 1.86], [3.2, 6.48, 2.87], [2.01, 2.74, 2.06], [4.89, 10.05, 3.73], [2.33, 6.34, 5.55], [12.23, 7.43, 0.21], [12.13, 13.63, 0.65]]}}, "density": {"method": "The volume that VASP's r²SCAN+rVV10 gave after the learned potential's quench.", "known_error": "It was about 4% under the measured density in 32 chalcogenide glasses and films.", "g_per_cm3": 5.12}, "thermal_conductivity": {"method": "Calculated by the harmonic theory of Allen and Feldman, in r²SCAN+rVV10 without spin, by our plane-wave PAW DFT code. That relaxed the cell's atoms again at its volume, to 0.003 eV/Å, and found its force constants by perturbation theory, at 300 eV and Γ. They were interpolated to 4×4×4 wavevectors, with the long-ranged forces of the Born charges. A mode's diffusivity sums its couplings to the others by the heat flux, and we gave that sum's delta function a Gaussian's standard deviation of 0.32 meV, which is four spacings of the lower half of the modes. The modes have Bose–Einstein statistics, and the structure is frozen at every temperature. Anharmonicity, the long free paths of sound waves, any electrons' heat and a film's interfaces are left out.", "known_error": "It usually reads low, and it failed its check on changes. For about 35 chalcogenide glasses and films at room temperature, it gave a median of about 0.75 of the measured value, and 0.6 to 1.15 for eight in ten. Most bulk selenides read about 0.7, as did Ge₂Sb₂Te₅, the best-measured film, while one laboratory's films and two Te-rich glasses mostly read high. It followed the changes among bulk Ge–Ga–Se glasses, but among like tellurides it did worse than assuming none. Other temperatures are unchecked, and many such glasses soften or crystallise below 600 K.", "at_300_k_w_per_m_k": 0.149, "along_x_y_and_z_at_300_k_w_per_m_k": [0.148, 0.151, 0.148], "by_temperature_w_per_m_k": {"100 K": 0.138, "150 K": 0.144, "200 K": 0.147, "250 K": 0.148, "300 K": 0.149, "400 K": 0.15, "500 K": 0.15, "600 K": 0.15}}, "run_times": ["r²SCAN+rVV10 relaxation, perturbation theory with a field and Allen–Feldman sums in our DFT code (100 atoms): 1,269 s on 16 vCPUs (AMD EPYC)."]}